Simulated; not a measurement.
{"material": "amorphous SiO₂/largely crystalline HfO₂ with an oxide layer of 50% Eu and 50% Nb", "family": "dipole layers between amorphous silica and largely crystalline hafnia", "design": {"dopant": "Eu", "codopant": "Nb", "share": 50}, "added_cations_1e14_per_cm2": {"Eu": 3.63, "Nb": 3.63}, "method": "Learned potentials made this structure. NEP89 quenched the two films, and PET-MAD relaxed them, and then, with every mass set to 25 u, melted the middle of the stack at 5000 K, held it at 3200 K for 4.5 ps, cooled it to 1400 K in 9 ps and then to 100 K, and relaxed it. r²SCAN in VASP at 420 eV (PAW, Γ point, dipole correction) then relaxed it for up to 12 steps, towards 0.12 eV/Å. Atoms tagged 0 stayed where the potentials put them, and those tagged 2 moved as one body. A threshold shift is the vacuum step of a blank, which is the same stack with a layer of HfO₂, less this stack's. The learned potential is poor for open 4f shells, so it melted Y in place of Eu, and only the DFT relaxation tells the two apart. There Eu is trivalent, with its 4f electrons held in the core, so their levels are left out of the gap. Our DFT code has no PAW file of Eu, Gd or Yb with 4f in the core, so VASP calculated these cells. The undoped ones are our DFT code's.", "check_against_measurements": "This method missed its check: for six elements, differences between mean shifts were 0.32 V off, where 0.25 was allowed and predicting no change gives 0.44. That supports a large change's direction, and not its size. The other quantities are unchecked. No measured shift was compared for Eu. No measured shift was compared for Nb.", "limits": "There is no silicon channel, gate metal or fixed charge, and the layer was put at the interface by hand. The potentials have no explicit long-range electrostatics. PET-MAD's energies favour large dipoles more than r²SCAN's do, so it probably exaggerates differences between layers. The slab's free faces can set its gap. The melt's height is fixed by an assumed volume for each oxide, which the added thickness mostly repeats.", "note": "This is one small glass. Its step scatters from glass to glass by 0.6 to 1.2 V, depending on the layer, so only the mean of many is a prediction. A state's shares are of its weight inside VASP's PAW spheres, and another division would give other shares.", "zero_of_the_shifts": "The blank only adds HfO₂ to HfO₂, which should shift nothing, yet its vacuum step lies 0.26 ± 0.05 V from that of the stack with no layer, for an unknown cause. So the zero of these shifts is unsure by about that much, and those from the blank were mostly more negative than the measured ones. This layer's mean shift is negative from the blank and positive from the stack with no layer, so the calculation doesn't show which way it moves a threshold.", "threshold_shift_of_all_cells_V": {"mean": -0.213, "standard_error": 0.067, "cells": 127, "mean_from_the_stack_with_no_layer": 0.052}, "r2SCAN": {"vacuum_step_hafnia_less_silica_eV": -1.648, "slab_gap_eV": 2.572, "highest_filled_state_shares": {"O": 0.86, "Si": 0.0, "Hf": 0.13, "Nb": 0.01, "Eu": 0.0}, "lowest_empty_state_shares": {"O": 0.18, "Si": 0.0, "Hf": 0.02, "Nb": 0.77, "Eu": 0.03}, "threshold_shift_V": 0.089, "largest_force_left_eV_per_angstrom": 0.067, "dopants": {"Eu": {"effective_coordination_number": 5.12, "oxygen_bond_angstrom": 2.287, "share_of_its_oxygens_on_Si": 0.47, "share_of_its_oxygens_on_Hf": 0.32}, "Nb": {"effective_coordination_number": 4.66, "oxygen_bond_angstrom": 1.951, "share_of_its_oxygens_on_Si": 0.32, "share_of_its_oxygens_on_Hf": 0.47}}, "Si_O_Si_bridges": 41, "oxygens_on_one_Si": 14, "O_O_bonds": 0}, "structure_from_the_learned_potentials": {"cell_angstrom": [10.5, 10.5, 30.0], "elements": "O O Si O O O O Si Si O O Si O O O Si O O Si Si Si O O Si O O O Si O O Si Si O O O O O Si Si O O O Si Si O O Si O O Si O O O O O O O O O Si O Si Si O O O O Si Si O O Si O Hf O Hf O Hf Hf O O Hf Hf O O O O Hf O O O O O O O Hf O Hf O Hf O Hf O O Hf O O Hf O O O Hf O Hf O O O O O Hf O O O Hf O O O O Hf Hf O Hf Hf Hf O O O Hf O O O O O Hf O O O Nb O Eu O O O O Nb O Nb O Nb Eu O O O Eu O Eu O O", "tags": "011101000101001110010010000011001100010010101110111010100001101011110111112211121121222211222112111112122111222222221111121112121221121222211222111111111111111111111111", "positions_angstrom": [[2.293, 9.936, 7.384], [8.914, 3.758, 12.592], [1.517, 0.395, 15.565], [1.32, 7.952, 11.842], [10.026, 10.475, 7.589], [9.395, 8.777, 11.192], [7.614, 9.796, 6.28], [3.198, 8.731, 6.789], [0.568, 2.601, 8.857], [5.011, 5.109, 12.972], [9.346, 1.275, 5.492], [4.208, 3.696, 12.694], [1.461, 1.271, 8.864], [9.196, 4.045, 5.623], [4.926, 8.002, 12.887], [6.427, 6.144, 10.002], [7.183, 0.708, 10.792], [6.15, 9.936, 8.436], [1.002, 10.329, 8.283], [0.079, 5.401, 15.735], [3.392, 6.002, 7.666], [3.493, 7.612, 7.942], [7.636, 8.727, 13.058], [0.441, 7.893, 5.989], [5.853, 1.203, 6.474], [0.282, 7.858, 7.631], [1.754, 5.787, 7.732], [6.083, 5.442, 6.931], [7.201, 7.501, 10.59], [4.78, 0.046, 10.623], [0.398, 6.431, 8.441], [9.341, 2.633, 6.413], [2.994, 6.667, 13.001], [3.859, 3.554, 11.105], [2.081, 8.043, 5.717], [0.166, 2.857, 7.315], [4.703, 9.292, 6.308], [2.98, 4.355, 9.975], [6.062, 10.117, 6.819], [10.09, 9.16, 5.408], [2.473, 5.719, 10.735], [6.029, 2.026, 8.935], [1.696, 6.358, 11.984], [9.2, 10.286, 6.184], [0.937, 9.417, 9.637], [1.627, 3.672, 9.488], [2.315, 3.407, 15.043], [9.614, 5.577, 7.845], [2.822, 3.741, 13.526], [4.574, 6.523, 12.306], [9.771, 2.611, 9.767], [6.267, 6.156, 8.374], [1.189, 6.539, 15.896], [4.55, 5.86, 6.464], [5.162, 2.495, 13.274], [10.116, 6.56, 5.477], [7.469, 5.895, 6.158], [5.995, 3.833, 6.935], [8.076, 2.392, 7.392], [5.983, 0.521, 9.674], [4.954, 6.436, 10.749], [9.087, 5.544, 6.269], [9.505, 5.169, 12.988], [3.85, 4.76, 8.635], [7.19, 0.755, 13.851], [0.597, 5.386, 12.572], [7.026, 4.741, 10.423], [0.312, 8.349, 10.612], [6.465, 2.39, 7.417], [8.756, 6.418, 12.299], [0.198, 6.824, 9.969], [8.218, 7.839, 11.826], [3.608, 8.661, 18.148], [8.132, 3.815, 20.042], [4.665, 0.513, 22.583], [8.157, 1.775, 24.162], [9.609, 5.342, 17.077], [1.056, 3.137, 19.81], [9.65, 1.476, 17.671], [6.403, 2.926, 24.59], [6.55, 1.71, 20.168], [7.733, 7.502, 20.743], [9.904, 4.361, 23.059], [5.202, 3.037, 18.485], [4.665, 5.763, 22.577], [9.91, 0.484, 24.536], [1.154, 0.518, 22.578], [4.659, 7.022, 24.159], [8.317, 0.152, 18.575], [4.233, 5.632, 18.379], [9.913, 8.176, 24.589], [8.161, 8.491, 22.775], [4.662, 8.49, 22.77], [9.767, 9.87, 20.945], [4.37, 10.031, 14.257], [4.658, 1.775, 24.162], [6.178, 4.145, 20.891], [4.378, 5.885, 20.414], [0.933, 7.652, 18.819], [10.027, 8.931, 19.225], [2.78, 6.91, 20.614], [1.155, 1.776, 24.16], [8.729, 7.885, 16.297], [1.154, 3.242, 22.769], [1.157, 7.026, 24.155], [0.628, 2.694, 17.994], [9.809, 7.408, 20.77], [6.517, 1.426, 17.97], [6.414, 0.485, 24.533], [4.657, 3.237, 22.767], [2.907, 5.733, 24.521], [9.91, 9.613, 23.062], [8.153, 5.768, 22.578], [2.906, 4.356, 23.056], [8.155, 3.241, 22.771], [1.149, 5.766, 22.575], [2.817, 1.852, 19.823], [3.278, 4.104, 20.905], [6.486, 3.647, 15.626], [0.903, 6.277, 20.509], [1.432, 4.961, 19.091], [2.908, 8.173, 24.587], [2.595, 0.042, 16.738], [4.65, 2.585, 20.5], [10.077, 4.45, 20.883], [6.408, 5.733, 24.535], [9.471, 5.528, 14.568], [6.408, 8.175, 24.592], [2.672, 10.352, 19.178], [6.413, 9.608, 23.064], [8.165, 0.518, 22.58], [8.166, 0.549, 20.579], [5.141, 4.442, 17.05], [6.406, 4.36, 23.061], [8.062, 5.65, 19.373], [9.905, 2.927, 24.589], [2.908, 0.484, 24.529], [8.159, 7.023, 24.163], [2.906, 2.925, 24.587], [6.947, 9.446, 20.921], [5.167, 1.302, 16.225], [1.16, 8.493, 22.765], [9.904, 5.734, 24.531], [2.911, 9.609, 23.062], [2.813, 9.714, 20.907], [6.215, 9.327, 16.367], [8.001, 2.918, 18.236], [8.185, 6.55, 17.46], [10.425, 0.447, 15.992], [8.152, 9.686, 15.216], [0.622, 0.043, 18.657], [2.07, 1.802, 14.996], [6.533, 5.96, 16.928], [4.823, 0.262, 18.472], [4.49, 9.729, 16.816], [5.917, 7.002, 20.539], [6.217, 2.011, 14.857], [0.874, 4.005, 15.432], [3.269, 8.595, 14.095], [5.933, 10.073, 12.38], [9.557, 2.127, 20.094], [8.223, 8.055, 18.813], [1.702, 9.666, 14.445], [8.023, 2.888, 10.814], [3.485, 4.022, 16.029], [2.467, 6.764, 17.592], [3.696, 7.954, 15.732], [7.792, 1.234, 16.317]]}, "structure_after_r2SCAN": {"cell_angstrom": [10.5, 10.5, 30.0], "elements": "O O Si O O O O Si Si O O Si O O O Si O O Si Si Si O O Si O O O Si O O Si Si O O O O O Si Si O O O Si Si O O Si O O Si O O O O O O O O O Si O Si Si O O O O Si Si O O Si O Hf O Hf O Hf Hf O O Hf Hf O O O O Hf O O O O O O O Hf O Hf O Hf O Hf O O Hf O O Hf O O O Hf O Hf O O O O O Hf O O O Hf O O O O Hf Hf O Hf Hf Hf O O O Hf O O O O O Hf O O O Nb O Eu O O O O Nb O Nb O Nb Eu O O O Eu O Eu O O", "tags": "011101000101001110010010000011001100010010101110111010100001101011110111112211121121222211222112111112122111222222221111121112121221121222211222111111111111111111111111", "positions_angstrom": [[2.293, 9.936, 7.384], [8.94, 3.671, 12.62], [1.593, 0.263, 15.537], [1.396, 7.887, 11.848], [10.026, 10.475, 7.589], [9.454, 8.72, 11.232], [7.614, 9.796, 6.28], [3.198, 8.731, 6.789], [0.568, 2.601, 8.857], [5.078, 4.985, 12.932], [9.346, 1.275, 5.492], [4.308, 3.551, 12.635], [1.461, 1.271, 8.864], [9.196, 4.045, 5.623], [4.922, 7.886, 12.861], [6.466, 6.116, 9.987], [7.176, 0.595, 10.743], [6.15, 9.936, 8.436], [1.002, 10.329, 8.283], [0.193, 5.299, 15.645], [3.392, 6.002, 7.666], [3.493, 7.612, 7.942], [7.666, 8.596, 13.062], [0.441, 7.893, 5.989], [5.853, 1.203, 6.474], [0.282, 7.858, 7.631], [1.754, 5.787, 7.732], [6.083, 5.442, 6.931], [7.231, 7.476, 10.577], [4.725, 0.075, 10.59], [0.398, 6.431, 8.441], [9.341, 2.633, 6.413], [3.032, 6.502, 12.989], [3.907, 3.478, 11.05], [2.081, 8.043, 5.717], [0.166, 2.857, 7.315], [4.703, 9.292, 6.308], [3.004, 4.303, 9.958], [6.062, 10.117, 6.819], [10.09, 9.16, 5.408], [2.525, 5.674, 10.71], [6.029, 2.026, 8.935], [1.73, 6.272, 11.957], [9.2, 10.286, 6.184], [0.957, 9.408, 9.644], [1.63, 3.664, 9.48], [2.416, 3.271, 14.994], [9.614, 5.577, 7.845], [2.93, 3.563, 13.476], [4.609, 6.396, 12.282], [9.785, 2.576, 9.778], [6.267, 6.156, 8.374], [1.295, 6.454, 15.748], [4.55, 5.86, 6.464], [5.3, 2.358, 13.165], [10.116, 6.56, 5.477], [7.469, 5.895, 6.158], [5.995, 3.833, 6.935], [8.076, 2.392, 7.392], [5.95, 0.511, 9.657], [4.995, 6.36, 10.73], [9.087, 5.544, 6.269], [9.545, 5.088, 12.955], [3.85, 4.76, 8.635], [7.357, 0.66, 13.723], [0.63, 5.293, 12.518], [7.094, 4.725, 10.394], [0.373, 8.326, 10.631], [6.465, 2.39, 7.417], [8.808, 6.331, 12.244], [0.241, 6.808, 9.975], [8.263, 7.76, 11.811], [3.731, 8.498, 18.082], [8.251, 3.59, 19.966], [4.785, 0.262, 22.464], [8.277, 1.524, 24.043], [9.787, 5.177, 17.021], [1.187, 2.905, 19.721], [9.744, 1.314, 17.657], [6.523, 2.675, 24.472], [6.668, 1.486, 20.078], [7.875, 7.293, 20.675], [10.023, 4.11, 22.941], [5.332, 2.836, 18.392], [4.784, 5.512, 22.459], [10.03, 0.233, 24.418], [1.274, 0.267, 22.46], [4.779, 6.771, 24.041], [8.393, -0.055, 18.466], [4.406, 5.42, 18.324], [10.033, 7.925, 24.47], [8.28, 8.24, 22.657], [4.782, 8.239, 22.652], [9.833, 9.598, 20.833], [4.392, 9.864, 14.336], [4.778, 1.524, 24.044], [6.305, 3.91, 20.791], [4.526, 5.656, 20.336], [1.067, 7.43, 18.774], [10.144, 8.694, 19.113], [2.92, 6.659, 20.516], [1.275, 1.524, 24.042], [8.92, 7.754, 16.318], [1.274, 2.991, 22.651], [1.276, 6.775, 24.037], [0.764, 2.477, 17.907], [9.924, 7.143, 20.671], [6.623, 1.199, 17.886], [6.534, 0.234, 24.415], [4.777, 2.986, 22.649], [3.026, 5.482, 24.403], [10.03, 9.362, 22.944], [8.273, 5.517, 22.46], [3.026, 4.105, 22.938], [8.274, 2.99, 22.653], [1.269, 5.515, 22.457], [2.928, 1.632, 19.731], [3.432, 3.873, 20.803], [6.622, 3.553, 15.566], [1.041, 6.056, 20.421], [1.56, 4.72, 19.038], [3.027, 7.922, 24.469], [2.657, -0.137, 16.7], [4.764, 2.354, 20.362], [10.189, 4.192, 20.791], [6.528, 5.482, 24.416], [9.535, 5.457, 14.531], [6.527, 7.924, 24.474], [2.785, 10.133, 19.081], [6.533, 9.357, 22.946], [8.285, 0.266, 22.462], [8.249, 0.297, 20.47], [5.266, 4.256, 16.978], [6.526, 4.109, 22.943], [8.196, 5.407, 19.278], [10.025, 2.676, 24.47], [3.027, 0.233, 24.411], [8.279, 6.772, 24.045], [3.026, 2.674, 24.468], [7.03, 9.221, 20.84], [5.263, 1.162, 16.129], [1.279, 8.242, 22.647], [10.024, 5.483, 24.413], [3.03, 9.358, 22.944], [2.914, 9.486, 20.807], [6.384, 9.224, 16.323], [8.105, 2.707, 18.168], [8.299, 6.35, 17.401], [10.502, 0.318, 15.958], [8.376, 9.549, 15.122], [0.714, -0.184, 18.597], [2.16, 1.672, 14.997], [6.616, 5.814, 16.834], [4.916, 0.119, 18.386], [4.602, 9.567, 16.671], [6.094, 6.718, 20.486], [6.404, 1.884, 14.806], [0.979, 3.906, 15.331], [3.248, 8.405, 14.078], [5.912, 9.996, 12.354], [9.668, 1.872, 19.964], [8.313, 7.857, 18.771], [1.71, 9.55, 14.396], [7.998, 2.794, 10.844], [3.578, 3.902, 15.984], [2.619, 6.552, 17.51], [3.779, 7.746, 15.7], [7.891, 1.114, 16.223]]}, "run_times": ["melt and quench of 2 cells with the learned potential PET-MAD, 64 runs (168 atoms): 2,501 to 6,194 s each on 4 vCPUs (AMD EPYC, Intel Xeon).", "r²SCAN relaxation in VASP, 128 runs (168 atoms): 1,434 to 18,487 s each on 16 vCPUs (AMD EPYC, Intel Xeon).", "HSE06 single point in VASP, 4 runs (168 atoms): 1,682 to 2,807 s each on 16 vCPUs (AMD EPYC, Intel Xeon)."]}